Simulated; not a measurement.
{"film": "amorphous SnO₂", "defect": "a proton", "series": "Protons in whole cells of amorphous oxides, from film to film", "method": "Plane-wave PAW DFT in our DFT code, at the one k-point (¼, ¼, ¼) and at the film's own fixed lattice. r²SCAN found the structures, with the middle of a smooth cutoff at 330 eV in the searches and then at 540 eV. HSE06, DD-PBE0 and HISS are single points at those structures, at 510 eV. DD-PBE0 has 1/ε∞ = 0.259 of exact exchange, by the film's calculated ε∞, and HISS is a double range-separated hybrid. An even number of electrons was relaxed without spin, and then tested for a lower magnetic state in r²SCAN, but not in the hybrids. \"HSE06, relaxed\" has each structure converged again in HSE06. The search alone was at the k-point (½, ½, ½). A site is named by the metals about its O in the perfect film. The proton was relaxed from three starts on every O, and from more on the lower ones, with no anneal of the film. The hydride was relaxed in holes throughout the cell, and again about the lowest. A minimum or a hop wasn't kept if its atoms that move over 0.5 Å are 20 or more, and form a chain across the cell, and so join their own images. A glass can relax for good when it's disturbed. So at low or limiting minima the defect was undone and the film relaxed, and any gain of over 0.05 eV was added back there, and at each minimum that is nearer to that film than to the first. That test can miss a gain, so a low site may still owe some of its depth to one. It can also find a gain that a form hadn't taken, which puts that form too high. At −1, H was also searched throughout the cell as a hydroxyl beside two electrons that metals trap, mostly by drawing two metals together as the O between them made way, or by making room for a lone pair on any Sn, Sb or Ge. That search was at (¼, ¼, ¼), and passed over any form whose undoing left the glass itself lower. Each such form has its own correction for images. It had no hops, so how fast it arises is unknown. Hops between those minima were then tried in rounds, the likeliest to carry the flow first, by nudged elastic bands or from guessed saddles, and each saddle was converged and relaxed down both sides. It gets the lesser of their gains, and lies no lower than either. A converged elastic band also joins its own ends, at its top, and a low one that failed to was run longer, with twice the images. A band can step over a narrow saddle or a gain, or pass through a minimum or a hop that spans the cell, and so may join its ends too low. The search paired only minima whose O lie within 3.5 Å in the perfect film, and tried at most two hops between two O. But the film can shift two O together, so a last stage also allowed pairs whose O lie further apart, and any hop that was guessed to be low. It tried those that were likely to lower the way across, in up to six rounds. The long-range barrier is the top of the lowest way that was found from a site to its own periodic image, over the cell's lowest site, without the zero-point energy. The diffusivity D is that of one defect in equilibrium on the whole periodic network, as the mean of three axes. The search aims at the lowest way in any direction, so D is often that of one channel, which repeats from cell to cell. Rates are from harmonic transition-state theory with quantum modes and no thermal expansion, times Skodje and Truhlar's tunnelling factor for a parabolic barrier. A prefactor is one saddle's rate divided by exp(−barrier/kT), so it includes the zero-point energy, which the barrier leaves out. Every method's rate has r²SCAN's prefactor, in which any other mode within 15 cm⁻¹ of zero counts as 15. The modes are the whole cell's, at the search's settings. A site's share of the time includes its vibrations' free energy, and a rate from the lowest site counts only for that site's share. Only the sites and saddles that matter most were converged at 540 eV, and have their own hybrids and modes. The rest keep the search's energies, moved as those moved on average, though a hybrid can reorder them by a few tenths of an eV. A step's free energy is never taken as lower than that of either end. Where unconverged minima more than halved D in that way, the weightiest were converged too. A missed hop would make D too low, and a missed deeper site too high. A real film also has rarer and deeper sites than one cell, and other defects that trap, so fewer defects should move more slowly there. A formation energy has the Fermi level at the same method's conduction edge, with the atoms at rest, counts O from ½O₂ and H from ½H₂, and has Kumagai and Oba's correction for a charge's images, as the mean over the cell's converged structures at that charge. The level is the Fermi level at which the lowest forms that were found at the two charges tie, wherever they lie in the cell. It's counted from that edge, so one in the gap is negative. D at the edge is for the Fermi level at the conduction edge, if the proton freely becomes the cell's lowest hydride or, where that was searched, its lowest hydroxyl beside two trapped electrons, which are assumed not to move. It counts H's own three modes in each. A hydride can in fact hop, which may raise it by several decades where the (+1/−1) level is in the gap, while a lower form at −1 would lower it. A metal counts as bonded to O and to H within 2.6 and 2.35 Å for Sn. A bond to O is broken or made if it passes that by 0.15 Å on both sides.", "film's_making": "The film is modelled by 6 cubic and periodic cells of 156 atoms, with no surface and no hydrogen of their own. They're fully oxidised (Sn at +4), so no cation dopes them, and they have no carriers. A learned potential cooled each from a melt, at 30 K/ps from 1,900 to 700 K, at no pressure. r²SCAN relaxed the cells to zero pressure, though a cube keeps a shear stress, mostly of 1 to 2 GPa, and aged them: it put a vacancy (neutral, and +2) or a proton at each O, or a hydride beside each metal atom, relaxed, undid that and relaxed again, and kept forms that were over 0.04 eV lower with no O–O or metal–metal bond. A wider search can still find lower ones. A sputtered or ALD film isn't made so, and its structure may differ.", "known_errors": "The following tests are of the same methods in amorphous In–Ga–Zn oxides, and not in this film. In six cells of different compositions, r²SCAN's search went on with more starts at every O and about 70% more hops, but within its limits on which minima it pairs. That moved the barrier by at most 0.04 eV (3%), and D at 300 °C by at most 0.4 of a decade. An anneal by a learned potential, of 32 ps at up to 900 K, then led to a deeper site in two, by 0.12 and 0.18 eV (9 and 15% of the barrier, and about a decade in D), or in all six, by up to 0.5, if changes that span the cell count. In 14 cells the lowest site and the two weightiest saddles were converged again in a cell eight times as large, in r²SCAN at the lower cutoff and with no new search. The heights of 27 saddles moved by 0.12 eV (root mean square; 9% of the mean barrier), and by up to 0.3, while 1 didn't converge. None of those cells was of lowered density. Some of a site's depth in a hybrid may be a gain of the film's that r²SCAN lacks. The remaining tests were of single hops in such films. At the full cutoff and with opposite finite differences, 12 hops' r²SCAN prefactors moved by 0.08 of a decade (root mean square; 20%), but the harmonic approximation itself wasn't tested. At the same structures, 31 r²SCAN barriers differed in VASP by 0.05 eV (root mean square; 6%). Against the RPA at the same structures, 36 barriers of defects with H were on average 12% lower in r²SCAN, and 7 to 8% in HSE06 and DD-PBE0, while HISS's scattered by 12%. For 24 of bare vacancies, the root mean square difference was 5% in HSE06 and DD-PBE0, 10% in r²SCAN and 14% in HISS.", "lab_check": "Nothing that this method gives for defects in this film has been checked against measurements. Against six measured amorphous oxides with Sn or Mg, HSE06's gaps were on average 31% too narrow, and HISS's and DD-PBE0's 12 and 15% off (root mean squares). What follows is of the same method in oxides of In, Ga and Zn alone. For H⁺ in crystalline In₂O₃, HSE06's diffusivity at 450 °C was 6 times the measured one, within our bar of 30 times, but its activation energy was 44% (0.21 eV) too high, which misses our bar of 25%. In amorphous InGaZnO₄, HSE06's diffusivity (a geometric mean of eight cells) was off from four measured ones by a factor of 12 (from the logarithms' root mean square), within the bar of 30, being about 12 times too low at 100 °C and 19 times too high at 400. Its activation energy was 54% (0.44 eV) over the slope through those four, which misses the bar of 25%, and the other methods' were 46 to 68% over. The search was widened after the first comparison, in which HSE06 had a factor of 14 and 61%. The four are from one study, by way of a later paper's figure, of films rich in H whose ratio we took to be 1:1:1, and don't lie on one line: deuterium's slope up to 200 °C is 0.89 eV, and H's from 300 °C is 1.29. In crystalline ZnO, where we set no bar as measured slopes disagree, HSE06's diffusivity at 300 °C was about 85 times two measured ones, which traps may lower. Models of films' anneals and transistors' drift that were built on like calculations have missed their tests against measurements.", "cell": {"name": "cell 3", "atoms": "Sn52 O104", "side_Å": 12.71, "film's_density_g/cm³": 6.41, "defects_per_cm³": "5e+20"}, "search": "462 relaxations and 375 tried hops (15 of them in the last stage) gave 292 minima and 284 saddles that were kept. Of those, 5 sites and 16 tops were converged at 540 eV and kept, which in r²SCAN at 300 °C have 98% of the defect's time and 91% of the resistance. The main ones are given.", "lowest_sites": [{"site": "O 133 (Sn3)", "hydrogen": [{"nearest_O_Å": 0.997, "next_O_Å": 1.67, "between_those_O_Å": 2.61, "nearest_O's_metals": "Sn at 2.08 Å (6 O), Sn at 2.18 Å (6 O)", "Bader_charge_e": 0.64}], "film's_change": {"furthest_move": "O by 0.33 Å"}, "over_the_lowest_eV": {"r²SCAN": 0.0, "HSE06": 0.0, "DD-PBE0": 0.0, "HISS": 0.0, "HSE06, relaxed": 0.0}, "share_of_the_defect's_time_in_r²SCAN": {"100 °C": "24%", "400 °C": "12%"}}, {"site": "O 133 (Sn3)", "hydrogen": [{"nearest_O_Å": 0.995, "next_O_Å": 1.67, "between_those_O_Å": 2.62, "nearest_O's_metals": "Sn at 2.07 Å (6 O), Sn at 2.18 Å (6 O)", "Bader_charge_e": 0.65}], "film's_change": {"furthest_move": "O by 0.68 Å", "move_over_0.5_Å": "1 O", "bonds_made": "1 Sn–O"}, "over_the_lowest_eV": {"r²SCAN": 0.01, "HSE06": 0.04, "DD-PBE0": 0.04, "HISS": 0.06, "HSE06, relaxed": 0.0}, "share_of_the_defect's_time_in_r²SCAN": {"100 °C": "61%", "400 °C": "35%"}, "notes": ["Converging it again in HSE06 moved an atom by 0.6 Å, to the same structure as another site, so the two count once in relaxed HSE06."]}, {"site": "O 57 (Sn2)", "hydrogen": [{"nearest_O_Å": 0.971, "next_O_Å": 2.16, "between_those_O_Å": 2.89, "nearest_O's_metals": "Sn at 2.04 Å (6 O), Sn at 2.11 Å (5 O)", "Bader_charge_e": 0.63}], "film's_change": {"furthest_move": "Sn by 1.99 Å", "move_over_0.5_Å": "1 Sn and 5 O", "bonds_broken": "2 Sn–O", "bonds_made": "3 Sn–O"}, "over_the_lowest_eV": {"r²SCAN": 0.15, "HSE06": 0.24, "DD-PBE0": 0.25, "HISS": 0.3, "HSE06, relaxed": 0.22}, "share_of_the_defect's_time_in_r²SCAN": {"100 °C": "15%", "400 °C": "49%"}}], "lowest_way_across_in_r²SCAN": {"steps": 11, "sites": "O 97 (Sn3), O 89 (Sn2), O 96 (Sn2), O 52 (Sn2), O 120 (Sn3), O 97 (Sn3)"}, "limiting_steps": [{"step": "the proton moves to another O", "top": "a saddle", "sites": ["Sn3", "Sn2"], "H_moves_Å": 3.43, "film's_change": {"furthest_move": "Sn by 0.50 Å", "bonds_broken": "1 Sn–O", "bonds_made": "1 Sn–O"}, "hydrogen": [{"nearest_O_Å": 1.213, "next_O_Å": 1.26, "between_those_O_Å": 2.37, "nearest_O's_metals": "Sn at 2.04 Å (6 O), Sn at 2.28 Å (6 O), Sn at 2.31 Å (6 O)", "Bader_charge_e": 0.61}], "atoms_within_3.5_Å_of_the_moving_H_xyz": "H 0.00 0.00 0.00; O -0.20 0.97 0.71; O 0.30 -1.22 -0.05; Sn 0.27 -0.90 1.91; O -1.83 -0.39 -1.57; Sn -0.41 -1.75 -1.91; O -1.78 -0.63 1.85; Sn 0.21 2.73 -0.23; O 0.12 1.91 -2.04; O 1.21 -0.54 -2.53; O 2.22 1.89 -0.47; Sn -2.41 1.23 1.32; O -1.95 2.65 -0.10; O 2.32 -0.91 2.33", "imaginary_wavenumber_cm⁻¹": 1063, "over_the_lowest_site_eV": {"r²SCAN": 1.28, "HSE06": 1.26, "DD-PBE0": 1.27, "HISS": 1.3, "HSE06, relaxed": 1.27}, "prefactor_from_r²SCAN's_lowest_site_THz": {"100 °C": 130.0, "200 °C": 52.0, "300 °C": 31.0, "400 °C": 22.0}, "share_of_the_network's_resistance_in_r²SCAN": {"100 °C": "49%", "400 °C": "17%"}}, {"step": "the film rearranges about the defect", "top": "a saddle", "sites": ["Sn2"], "H_moves_Å": 0.21, "film's_change": {"furthest_move": "O by 1.35 Å", "move_over_0.5_Å": "1 O", "bonds_broken": "1 Sn–O", "bonds_made": "1 Sn–O"}, "hydrogen": [{"nearest_O_Å": 0.99, "next_O_Å": 1.86, "between_those_O_Å": 2.85, "nearest_O's_metals": "Sn at 2.09 Å (5 O), Sn at 2.15 Å (6 O)", "Bader_charge_e": 0.6}], "atoms_within_3.5_Å_of_the_moving_H_xyz": "H 0.00 0.00 0.00; O 0.43 0.39 0.81; O -0.67 -0.76 -1.56; Sn 2.38 0.10 0.12; O -1.60 1.72 -0.50; Sn -2.42 -0.19 -0.58; O 1.67 1.08 -1.62; Sn -0.51 2.29 1.11; O -2.33 -1.45 1.08; O 2.40 -1.69 0.95; O 0.91 3.11 -0.04; Sn 0.83 -0.08 -3.16; O -1.69 1.35 2.56; O -0.99 -3.26 -0.21", "imaginary_wavenumber_cm⁻¹": 91, "over_the_lowest_site_eV": {"r²SCAN": 1.19, "HSE06": 1.2, "DD-PBE0": 1.21, "HISS": 1.3, "HSE06, relaxed": 1.21}, "prefactor_from_r²SCAN's_lowest_site_THz": {"100 °C": 10.0, "200 °C": 11.0, "300 °C": 11.0, "400 °C": 11.0}, "share_of_the_network's_resistance_in_r²SCAN": {"100 °C": "17%", "400 °C": "17%"}, "sets_the_barrier_in": ["HSE06", "DD-PBE0", "HSE06, relaxed"]}, {"step": "the film rearranges about the defect", "top": "a saddle", "sites": ["Sn3"], "H_moves_Å": 0.34, "film's_change": {"furthest_move": "O by 0.96 Å", "move_over_0.5_Å": "2 O and 1 Sn", "bonds_broken": "3 Sn–O", "bonds_made": "2 Sn–O"}, "hydrogen": [{"nearest_O_Å": 0.984, "next_O_Å": 1.94, "between_those_O_Å": 2.63, "nearest_O's_metals": "Sn at 2.18 Å (6 O), Sn at 2.23 Å (6 O)", "Bader_charge_e": 0.62}], "atoms_within_3.5_Å_of_the_moving_H_xyz": "H 0.00 0.00 0.00; O -0.88 0.34 0.26; O 0.35 -1.03 -1.61; O 0.89 -1.39 1.08; Sn -1.92 -0.85 -1.23; O 0.59 2.19 -1.42; Sn -0.79 2.56 0.08; Sn -0.39 -0.85 2.58; Sn 0.75 0.60 -2.73; O -1.43 0.56 -2.62; O -1.30 -2.73 -0.82; Sn 0.77 -2.94 -0.85; O 0.82 2.95 1.28; O -1.60 2.28 1.93; O 0.70 0.75 3.29", "imaginary_wavenumber_cm⁻¹": 66, "over_the_lowest_site_eV": {"r²SCAN": 1.2, "HSE06": 1.2, "DD-PBE0": 1.21, "HISS": 1.34, "HSE06, relaxed": 1.19}, "prefactor_from_r²SCAN's_lowest_site_THz": {"100 °C": 11.0, "200 °C": 12.0, "300 °C": 13.0, "400 °C": 13.0}, "share_of_the_network's_resistance_in_r²SCAN": {"100 °C": "15%", "400 °C": "11%"}, "sets_the_barrier_in": ["r²SCAN", "HISS"]}], "long-range_barrier_eV": {"r²SCAN": 1.21, "HSE06": 1.2, "DD-PBE0": 1.21, "HISS": 1.34, "HSE06, relaxed": 1.21}, "its_range_across_methods": {"eV": 0.14, "percent_of_their_mean": 11}, "that_barrier_plus_the_lowest_site's_formation_energy_eV": {"r²SCAN": -0.7, "HSE06": -0.62, "DD-PBE0": -0.28, "HISS": -0.19, "HSE06, relaxed": -0.58}, "level_(+1/−1)_between_the_lowest_forms,_with_H⁻_alone_at_−1,_from_the_conduction_edge_eV": {"r²SCAN": 1.38, "HSE06": 1.37, "DD-PBE0": 1.04, "HISS": 1.12, "HSE06, relaxed": 1.33}, "that_level_with_the_lower_of_H⁻_and_a_hydroxyl_beside_two_trapped_electrons_eV": {"r²SCAN": 0.9, "HSE06": 0.91, "DD-PBE0": 0.59, "HISS": 0.81, "HSE06, relaxed": 0.87}, "methods_agree_on_that_one's_sign": true, "diffusivity": {"100 °C": {"log10_of_D_in_cm²/s": {"r²SCAN": -17.8, "HSE06": -17.4, "DD-PBE0": -17.5, "HISS": -18.6, "HSE06, relaxed": -17.2}, "range_in_decades": 1.4, "log10_of_D_at_the_edge": "the same", "proton's_over_deuteron's_in_r²SCAN": 1.9}, "200 °C": {"log10_of_D_in_cm²/s": {"r²SCAN": -14.6, "HSE06": -14.3, "DD-PBE0": -14.3, "HISS": -15.2, "HSE06, relaxed": -14.0}, "range_in_decades": 1.2, "log10_of_D_at_the_edge": "the same", "proton's_over_deuteron's_in_r²SCAN": 1.6}, "300 °C": {"log10_of_D_in_cm²/s": {"r²SCAN": -12.5, "HSE06": -12.2, "DD-PBE0": -12.3, "HISS": -13.0, "HSE06, relaxed": -12.0}, "range_in_decades": 1.0, "log10_of_D_at_the_edge": "the same", "proton's_over_deuteron's_in_r²SCAN": 1.5}, "400 °C": {"log10_of_D_in_cm²/s": {"r²SCAN": -11.1, "HSE06": -10.8, "DD-PBE0": -10.8, "HISS": -11.5, "HSE06, relaxed": -10.6}, "range_in_decades": 0.8, "log10_of_D_at_the_edge": "the same", "proton's_over_deuteron's_in_r²SCAN": 1.5}}, "Arrhenius_fit_of_D": {"activation_energy_eV": {"r²SCAN": 1.12, "HSE06": 1.1, "DD-PBE0": 1.11, "HISS": 1.18, "HSE06, relaxed": 1.09}, "log10_of_D0_in_cm²/s": {"r²SCAN": -2.7, "HSE06": -2.5, "DD-PBE0": -2.5, "HISS": -2.7, "HSE06, relaxed": -2.5}}, "notes": ["The defect was undone at 59 minima of charge +1, and the film gained under 0.05 eV at each.", "At 1 of these sites and saddles the modes failed, or didn't suit a minimum or a saddle, so the others' stand in.", "At 1 of the converged sites and tops the run in relaxed HSE06 failed or moved away, so the HSE06 single point stands in, plus the others' mean change on relaxing."], "run_times": ["rough r²SCAN relaxations of a search, in our DFT code, 65 runs (156 atoms): 30 to 416 s each on 4 vCPUs (AMD EPYC, AMD EPYC 9755, Intel Xeon).", "rough r²SCAN searches for saddles, from guesses or nudged elastic bands, with their descents, in our DFT code, 370 runs (157 atoms): 96 to 5,026 s each on 4 vCPUs (AMD EPYC, AMD EPYC 9755, Intel Xeon).", "r²SCAN relaxation and single point, in our DFT code, 5 runs (157 atoms): 227 to 345 s each on 8 vCPUs (AMD EPYC, AMD EPYC 9755).", "single points in HSE06, DD-PBE0, HISS, with the search for lower states, in our DFT code, 21 runs (157 atoms): 36 to 93 s each on one H100.", "HSE06 relaxation and single point, in our DFT code, 5 runs (157 atoms): 20 to 34 s each on one H100.", "the whole cell's rough r²SCAN force constants, by finite differences, in our DFT code, 21 runs (157 atoms): 99 to 172 s each on one H100.", "r²SCAN saddle search and single point, in our DFT code, 16 runs (157 atoms): 166 to 370 s each on 8 vCPUs (AMD EPYC, AMD EPYC 9755, Intel Xeon).", "HSE06 saddle search and single point, in our DFT code, 16 runs (157 atoms): 28 to 56 s each on one H100.", "the molecule H₂ in each method, in our DFT code (2 atoms): 61 s on one H200."]}